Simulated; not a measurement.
{"formula": "MgAgSn2", "space_group": "P4/mmm", "property": "relaxed structure and formation energy", "method": {"name": "r²SCAN", "program": "dft", "known_error": "On alloys and other crystals with few anions or none in our tests, it missed measured formation enthalpies by 0.05 eV per atom and volumes by 1.5% on average. Its competing phases and elements may have used any of our builds. Put on one zero, their energies agreed within 0.13 meV per atom in nine of ten, but about one magnetic run in fifty ended in another state."}, "notes": ["A learned potential took the relaxation's first steps, and DFT finished it. No distortion of lower symmetry was looked for, except any that an order of spins or orbitals brings, so the crystal may be unstable against one.", "The values with spin–orbit coupling rest on a further run, with no atom moved. All the others leave it out.", "The hull is built from a list of measured and predicted phases of these elements, in the same method. Most of those were relaxed by a learned potential and then loosely by DFT, which in a few left the potential's cell as it was.", "In our tests the cohesive energies of 22 transition metals missed by 0.4 eV per atom on average, and a compound carries its elements' errors in proportion.", "The states at the Fermi level are averaged over about 0.1 eV.", "The formation energy is relative to hcp Mg, fcc Ag and grey Sn.", "Our list of phases has no other structure of this formula, so none was compared.", "r²SCAN puts grey tin, the reference for Sn, about 0.1 eV per atom too far below white tin, the metal (against the real difference in Mehl et al., arXiv:2010.07168). So a metal's formation energy can be about 0.1 eV too high for each Sn atom, as our fit to measured intermetallics also finds, with a wide scatter. That changes its energy above the hull only where elemental Sn is a competing phase."], "values": {"formation_energy_eV_per_atom": 0.034, "energy_above_hull_meV_per_atom": 149, "cohesive_energy_eV_per_atom": 2.74, "band_gap_eV": 0.0, "states_at_fermi_level_per_eV_per_atom": 0.33, "unenhanced_sommerfeld_coefficient_mJ_per_K2_per_mol_of_atoms": 0.78, "density_g_per_cm3": 6.83, "volume_Å3_per_atom": 22.47, "magnetic_order": "none", "formation_energy_with_spin_orbit_eV_per_atom": 0.037, "band_gap_with_spin_orbit_eV": 0.0, "states_at_fermi_level_with_spin_orbit_per_eV_per_atom": 0.33, "dimensions_of_bonding": 3, "is_polar": false, "nearest_neighbours_Å": {"Ag–Sn": 3.14, "Mg–Sn": 3.14}, "neighbours": {"Mg": "8 Sn at 3.14 Å and 4 Ag at 3.23 Å [cuboctahedron]", "Ag": "8 Sn at 3.14 Å and 4 Mg at 3.23 Å", "Sn": "4 Mg at 3.14 Å, 4 Ag at 3.14 Å and 4 Sn at 3.23 Å [cuboctahedron]"}, "lowest_mixture_of_other_formulas": [{"formula": "MgAgSn", "space_group": "F-43m", "share_of_atoms": 0.75, "formation_energy_eV_per_atom": -0.153, "structure_is_by_analogy": true}, {"formula": "Sn", "share_of_atoms": 0.25}], "energy_above_that_mixture_meV_per_atom": 149}, "structure": {"cell": {"a": 4.566, "c": 4.312}, "sites": [["Mg", "1a", 0, 0, 0], ["Ag", "1c", 0.5, 0.5, 0], ["Sn", "2e", 0, 0.5, 0.5]], "relaxed_in": "r²SCAN", "before_relaxation": {"source": "a calculated one from the Alexandria database", "space_group": "P4/mmm", "cell": {"a": 4.637, "c": 4.268}, "sites": [["Mg", "1a", 0, 0, 0], ["Ag", "1c", 0.5, 0.5, 0], ["Sn", "2e", 0, 0.5, 0.5]]}}, "notes_on_the_results": {"notes": ["No moments survive from a start with parallel spins."]}, "run_times": {"relaxation_and_ground_state": ["The learned potential PET-MAD, first guess at the structure, which DFT may not use (4 atoms): 14 s on 4 vCPUs (AMD EPYC).", "r²SCAN single point, 3 runs (4 atoms): from 4 s (360 k-points, light settings) to 5 s (360 k-points, spin-polarised, light settings) on 4 vCPUs (AMD EPYC), summing to 14 s.", "r²SCAN relaxation (4 atoms, 432 k-points, 6 steps): 10 s on 4 vCPUs (AMD EPYC).", "r²SCAN relaxation (4 atoms, 2,200 k-points, 5 steps): 8 s on 16 vCPUs (AMD EPYC).", "r²SCAN single point with band energies (4 atoms, 490 k-points, bands at 229 k-points): 7 s on 4 vCPUs (AMD EPYC).", "r²SCAN single point with density of states (4 atoms, 1,458 k-points): 12 s on 4 vCPUs (AMD EPYC).", "r²SCAN+SOC single point with density of states (4 atoms, 1,458 k-points): 14 s on 16 vCPUs (AMD EPYC).", "Together these used 9.7 vCPU-minutes."]}}